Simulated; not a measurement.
{"formula": "SrWON2", "space_group": "P1", "property": "elastic stiffness", "method": {"name": "r²SCAN, from the stresses under strains of about 1% with the atoms relaxed, at 0 K", "program": "dft", "known_error": "In our tests of r²SCAN on semiconductors and insulators without moments, the bulk modulus was typically 6% from the measured one (167 crystals), and the shear modulus 4%, mostly too high (57)."}, "notes": ["The constants are the independent ones, in Voigt's notation, with x along a and y in the plane of a and b.", "The first three moduli are a polycrystal's, as Hill's means of Reuss's and Voigt's bounds, and they give the sound speeds and the Debye temperature. The hydrostatic bulk modulus is a single crystal's, in the limit of zero pressure. The minimum conductivity is Cahill's estimate of what vibrations alone would carry in the same solid fully disordered, at high temperature, and isn't the crystal's.", "An elastically stable crystal can still have unstable vibrations.", "The values leave out spin–orbit coupling."], "structure": {"cell": {"a": 5.613, "b": 5.664, "c": 9.802, "alpha": 74.53, "beta": 73.71, "gamma": 60.72}, "sites": [["Sr", "1a", 0, 0, 0], ["Sr", "1a", 0.2345, 0.2729, 0.2445], ["Sr", "1a", 0.4874, 0.5349, 0.4836], ["Sr", "1a", 0.7432, 0.7678, 0.7451], ["W", "1a", 0.1028, 0.1576, 0.6115], ["W", "1a", 0.386, 0.3946, 0.8575], ["W", "1a", 0.6352, 0.6164, 0.1075], ["W", "1a", 0.8409, 0.9211, 0.3731], ["O", "1a", 0.2469, 0.7507, 0.2658], ["O", "1a", 0.2693, 0.1867, 0.7797], ["O", "1a", 0.4949, 0.0039, 0.036], ["O", "1a", 0.773, 0.7159, 0.2675], ["N", "1a", 0.0091, 0.5044, 0.5214], ["N", "1a", 0.2609, 0.7146, 0.7431], ["N", "1a", 0.4762, 0.5272, 0.0013], ["N", "1a", 0.5114, 1.0057, 0.5053], ["N", "1a", 0.7396, 0.2472, 0.2466], ["N", "1a", 0.7596, 0.2258, 0.7665], ["N", "1a", 0.9836, 0.507, 1.0007], ["N", "1a", 0.9972, 0.029, 0.4967]], "relaxed_in": "r²SCAN", "starting_structure": "a calculated one from the Open Quantum Materials Database"}, "values": {"bulk_modulus_GPa": 151, "shear_modulus_GPa": 87.0, "young_modulus_GPa": 219, "poisson_ratio": 0.26, "elastically_stable": true, "elastic_constants_GPa": {"C11": 329, "C12": 104, "C13": 82.9, "C22": 282, "C23": 72.1, "C33": 282, "C44": 75.4, "C55": 71.8, "C66": 104, "C14": -9.6, "C15": -6.4, "C16": 0.2, "C24": 52.5, "C25": 0.1, "C26": 3.4, "C34": 21.0, "C35": -8.0, "C36": -2.3, "C45": 1.4, "C46": -3.0, "C56": -16.3}, "density_g_per_cm3": 8.13, "hydrostatic_bulk_modulus_GPa": 146, "bulk_modulus_bounds_GPa": [146, 157], "shear_modulus_bounds_GPa": [81.4, 92.6], "universal_anisotropy_index": 0.76, "bulk_over_shear_modulus": 1.74, "young_moduli_along_x_y_z_GPa": [264, 205, 249], "linear_compressibilities_along_x_y_z_per_TPa": [1.43, 2.82, 2.61], "longitudinal_sound_speed_km_per_s": 5.73, "transverse_sound_speed_km_per_s": 3.27, "mean_sound_speed_km_per_s": 3.64, "debye_temperature_K": 462, "minimum_lattice_thermal_conductivity_W_per_m_K": 1.2}, "ground_state": {"method": "r²SCAN", "program": "dft", "energy_above_hull_meV_per_atom": 0, "magnetic_order": "none"}, "notes_on_the_results": {"notes": ["The remaining notes are on the crystal's structure and ground state.", "At its size, the gap in r²SCAN is typically 20 to 40% too narrow, by our tests, and can be under half the real one."]}, "run_times": {"this_property": ["r²SCAN relaxation in a fixed cell for the elastic constants, 13 runs (20 atoms, 240 k-points): from 96 s (5 steps) to 2.6 min (8 steps) on 16 vCPUs (AMD EPYC), summing to 26 min.", "r²SCAN single point for the elastic constants (20 atoms, 240 k-points): 28 s on 16 vCPUs (AMD EPYC).", "Together these used 7.2 vCPU-hours."]}}